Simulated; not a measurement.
{"formula": "Pb2ZrTiO6", "space_group": "P4mm", "property": "thermal expansion", "method": {"name": "the quasi-harmonic approximation to first order (Grüneisen's relation), by finite displacements in r²SCAN", "program": "The DFT code for the forces and stresses, with our own scripts for the phonons and their sums", "known_error": "In our test of r²SCAN on 31 insulators without moments, mostly simple and all bonded in three dimensions, the mean coefficient near 300 K was typically 9% from the measured one, and nine in ten were within 20%, while the seven whose axes were compared, all uniaxial, were typically 1 × 10⁻⁶/K off along an axis and 4 at worst, which a crystal that expands more may exceed."}, "notes": ["The phonons are frozen waves at 16 special wavevectors, in supercells of up to 60 atoms, with the crystal pulled and pushed by up to 0.8%.", "The modes and the stiffness are kept as at 0 K, so above 300 K a real crystal's coefficient usually rises further than these do.", "The full quasi-harmonic approximation, which lets the crystal soften as it swells, tends to overshoot in insulators. Here the full approximation takes each frequency as a straight line in the strain. In our test on seven cubic crystals, a fifth to a third of its rise over the first-order value came from that simplification.", "The listed modes are at the volume of 0 K, and their Grüneisen parameters are for pressure from all sides. A single mode's is less sure than a group's, above all at a low frequency.", "Left out are defects, melting and other changes of phase, and any anharmonicity beyond the modes' shift with strain.", "A mean coefficient is over the directions, and at one temperature unless a range is named. The bulk moduli are Reuss's bound. Those at 0 and 300 K are the static lattice's at those temperatures' volumes, so they have only the softening that comes from swelling. The modes are grouped by frequency, and their Grüneisen parameters are weighted by heat capacity. Those, the thermal pressures and any compliances are at the volume of 0 K with zero-point motion, and the mean coefficient is the thermal pressure over three times the modulus there.", "Wavevectors q are in the reciprocal axes of the conventional cell.", "The vibrations are calculated without spin–orbit coupling, which can shift them with such heavy atoms.", "The remaining notes are on the crystal's structure and ground state.", "The gap in r²SCAN is typically 20 to 30% too narrow, by our tests.", "With spin–orbit coupling a gap in r²SCAN is usually too narrow, so it needn't be nearer the real one than the gap without."], "caution": "Some of these results are doubtful; see the notes after them.", "values": {"mean_linear_expansion_at_300_K_1e-6_per_K": 3.2, "expansion_by_axis_at_300_K_1e-6_per_K": {"a": 14.7, "b": 14.7, "c": -19.7}, "thermal_pressure_by_axis_at_300_K_MPa_per_K": {"a": 3.2, "b": 3.2, "c": 0.41}, "compliances_at_0_K_per_TPa": {"S11 + S12": 5.2, "S13": -4.23, "S33": 17.0}, "mean_linear_expansion_by_temperature_1e-6_per_K": {"100 K": 1.4, "200 K": 2.5, "300 K": 3.2, "400 K": 3.6, "500 K": 3.8, "700 K": 4.0, "1000 K": null, "1300 K": null}, "mean_linear_expansion_from_300_to_1000_K_1e-6_per_K": null, "fully_quasi_harmonic_expansion_at_300_K_1e-6_per_K": 3.7, "mean_gruneisen_parameter_at_300_K": 0.37, "mean_frequency_by_third_of_the_modes_cm-1": {"lowest": 89, "middle": 254, "highest": 530}, "gruneisen_parameter_by_third_of_the_modes": {"lowest": 0.3, "middle": 0.3, "highest": 0.6}, "part_of_mean_expansion_by_third_of_the_modes_1e-6_per_K": {"lowest": 0.9, "middle": 1.0, "highest": 1.3}, "thermal_pressure_at_300_K_MPa_per_K": 0.92, "zero_point_swelling_percent_of_volume": 0.31, "volume_at_300_K_Å3_per_atom": 13.85, "density_at_300_K_g_per_cm3": 7.79, "static_bulk_modulus_GPa": 95, "bulk_modulus_at_0_K_GPa": 95, "bulk_modulus_at_300_K_GPa": 98, "heat_capacity_at_constant_pressure_at_300_K_J_per_K_mol_atoms": 20.5, "specific_heat_at_300_K_J_per_g_K": 0.316, "calculated_wavevectors": [{"at": "q = (1/6, 0, 0)", "percent_of_zone": 3.7, "modes_as_cm-1_and_gruneisen_parameter": [[24, -0.3], [28, 0.7], [39, -2.1], [48, 0.2], [54, 0.3], [63, -1.4], [77, -0.3], [108, -4.3], [118, 1.2], [155, -0.6], [187, -1.04], [195, 1.59], [202, 1.76], [225, -0.71], [245, -0.28], [254, -0.17], [281, -0.3], [288, -0.04], [289, 0.31], [344, 0.16], [356, -0.47], [368, 0.56], [421, 0.23], [450, 0.03], [497, 1.96], [517, 1.43], [532, 0.35], [676, 0.85], [712, -0.53], [760, 0.64]]}, {"at": "X", "percent_of_zone": 1.9, "modes_as_cm-1_and_gruneisen_parameter": [[34, -2.7], [38, -2.8], [63, 0.6], [65, 0.0], [71, 0.3], [81, 1.1], [107, 0.6], [133, 1.5], [144, -0.2], [151, 0.2], [203, 0.56], [210, -1.01], [211, 1.42], [235, -0.11], [260, 0.04], [279, -0.11], [280, 0.22], [282, -0.15], [284, -1.25], [304, 0.35], [346, 0.31], [358, -0.18], [439, 0.0], [452, 0.24], [491, 1.81], [523, 1.66], [528, 0.51], [681, 0.0], [721, 1.06], [746, -0.09]]}, {"at": "q = (1/3, 1/6, 0)", "percent_of_zone": 7.4, "modes_as_cm-1_and_gruneisen_parameter": [[35, -1.6], [44, -0.2], [55, 0.7], [68, -0.1], [72, 0.3], [79, 1.3], [111, 0.5], [136, 0.1], [155, -0.1], [164, -0.2], [190, 0.13], [193, 0.37], [221, 0.71], [235, -0.3], [247, -0.3], [266, -0.07], [283, -0.31], [287, -0.27], [293, -0.11], [313, 0.05], [350, 0.13], [357, -0.09], [440, 0.25], [456, 0.18], [496, 1.78], [513, 1.56], [528, 0.5], [676, 0.37], [710, 0.48], [748, 0.15]]}, {"at": "q = (1/2, 1/3, 0)", "percent_of_zone": 3.7, "modes_as_cm-1_and_gruneisen_parameter": [[37, -1.2], [52, 1.3], [68, 0.6], [69, 0.5], [88, 0.8], [91, 1.1], [135, 0.5], [135, 0.6], [148, 0.1], [166, 0.0], [221, -0.48], [222, 0.2], [228, 0.77], [229, -0.31], [247, -0.46], [271, 0.12], [284, -0.72], [297, -0.23], [301, -0.07], [304, -0.19], [334, -0.1], [355, -0.2], [463, 0.31], [465, 0.35], [494, 1.64], [502, 1.58], [525, 0.63], [672, 0.24], [690, 1.09], [741, -0.25]]}, {"at": "q = (1/6, 0, 1/6)", "percent_of_zone": 7.4, "modes_as_cm-1_and_gruneisen_parameter": [[26, 0.7], [31, 3.6], [41, -0.8], [49, -0.1], [65, 1.8], [79, -0.2], [86, -0.1], [109, -4.2], [110, 0.6], [164, 1.0], [176, 0.33], [180, 0.61], [203, 0.86], [221, -0.35], [246, -0.33], [254, 0.07], [281, -0.75], [285, -0.16], [297, 0.63], [303, 0.48], [361, 0.41], [366, 0.53], [425, 0.16], [440, -0.06], [496, 1.95], [515, 1.41], [537, 0.73], [613, 0.58], [753, 0.9], [808, -0.31]]}, {"at": "q = (1/2, 0, 1/6)", "percent_of_zone": 3.7, "modes_as_cm-1_and_gruneisen_parameter": [[37, -0.1], [38, -1.6], [58, 0.0], [61, 1.7], [71, 0.2], [77, 0.5], [117, 0.3], [136, -0.3], [139, 1.1], [151, 2.1], [205, 0.95], [206, -1.12], [213, 0.87], [223, -0.52], [251, 0.03], [273, -0.09], [286, 0.61], [292, 0.04], [294, 0.16], [310, -0.13], [346, 0.25], [348, -0.25], [427, -0.01], [440, 0.26], [490, 1.8], [521, 1.64], [545, 0.65], [658, 0.36], [734, 1.06], [788, -0.15]]}, {"at": "q = (1/3, 1/6, 1/6)", "percent_of_zone": 14.8, "modes_as_cm-1_and_gruneisen_parameter": [[36, -0.9], [45, 0.5], [52, 1.8], [64, -0.1], [73, 0.3], [79, 0.8], [124, 0.7], [133, 0.5], [153, 0.6], [161, 0.5], [187, 0.45], [194, -0.66], [206, 0.89], [232, -0.31], [240, -0.27], [268, 0.11], [289, 0.0], [292, 0.16], [309, 0.32], [311, -0.15], [345, -0.15], [354, 0.24], [428, 0.3], [445, 0.13], [494, 1.77], [512, 1.54], [544, 0.68], [649, 0.51], [732, 0.95], [789, -0.15]]}, {"at": "q = (1/2, 1/3, 1/6)", "percent_of_zone": 7.4, "modes_as_cm-1_and_gruneisen_parameter": [[37, -0.9], [52, 1.4], [67, 0.9], [68, 0.5], [84, 0.5], [84, 0.5], [139, 0.3], [140, 1.1], [158, 0.2], [161, 1.9], [186, -0.06], [190, -0.05], [235, -0.34], [237, -0.05], [249, -0.4], [267, 0.16], [292, -0.27], [297, -0.04], [321, 0.17], [323, 0.07], [336, -0.16], [347, -0.16], [451, 0.3], [453, 0.35], [493, 1.63], [500, 1.56], [541, 0.82], [657, 0.48], [709, 1.1], [778, -0.18]]}, {"at": "q = (1/6, 0, 1/3)", "percent_of_zone": 7.4, "modes_as_cm-1_and_gruneisen_parameter": [[31, 1.9], [35, 0.7], [45, 1.5], [49, 1.4], [79, 1.7], [84, 0.1], [107, -4.7], [124, 0.1], [131, 0.1], [152, -0.3], [152, -1.3], [175, 1.91], [210, 0.44], [211, 3.64], [243, 0.48], [248, -0.37], [267, -0.3], [294, -0.02], [310, 1.08], [318, 1.01], [360, 0.42], [362, 0.45], [417, -0.32], [423, 0.2], [493, 1.94], [513, 1.38], [535, 0.9], [618, 0.77], [767, 0.94], [843, -0.25]]}, {"at": "q = (1/2, 0, 1/3)", "percent_of_zone": 3.7, "modes_as_cm-1_and_gruneisen_parameter": [[39, 0.4], [44, 2.6], [47, -1.1], [57, 2.9], [69, 0.0], [75, 0.2], [128, 0.6], [137, -0.4], [153, 0.2], [155, 1.6], [194, -1.03], [203, -0.8], [219, 3.47], [225, 1.05], [243, 0.07], [256, 0.1], [294, 0.49], [294, 1.05], [304, 0.26], [340, 0.04], [347, 0.13], [350, -0.13], [400, -0.04], [411, 0.34], [488, 1.78], [518, 1.61], [560, 0.76], [644, 0.69], [756, 1.07], [832, -0.13]]}, {"at": "q = (1/3, 1/6, 1/3)", "percent_of_zone": 14.8, "modes_as_cm-1_and_gruneisen_parameter": [[37, 0.3], [47, 1.2], [50, 1.1], [55, 1.0], [73, 0.4], [77, 0.5], [128, -0.3], [140, -0.2], [152, 0.2], [158, 0.5], [178, -0.99], [193, 2.01], [218, 2.09], [222, 0.32], [239, 0.15], [264, 0.16], [284, 0.13], [302, 0.33], [313, 0.41], [335, 0.56], [344, 0.07], [359, 0.1], [406, 0.41], [419, 0.02], [492, 1.75], [509, 1.51], [557, 0.81], [637, 0.77], [755, 1.03], [831, -0.15]]}, {"at": "q = (1/2, 1/3, 1/3)", "percent_of_zone": 7.4, "modes_as_cm-1_and_gruneisen_parameter": [[38, -0.4], [54, 1.6], [61, 2.1], [62, -0.7], [71, -0.2], [73, 0.4], [118, -1.4], [123, -1.9], [155, 0.9], [164, 0.8], [176, 0.88], [198, 3.9], [235, -0.16], [242, 0.0], [253, 0.09], [260, 0.31], [293, 0.07], [300, 0.04], [322, 0.01], [341, -0.02], [357, 0.23], [358, 0.11], [424, 0.33], [426, 0.41], [489, 1.59], [497, 1.53], [555, 0.96], [646, 0.75], [742, 1.12], [822, -0.1]]}, {"at": "q = (1/6, 0, 1/2)", "percent_of_zone": 3.7, "modes_as_cm-1_and_gruneisen_parameter": [[33, 2.1], [36, 0.1], [47, 2.3], [49, 2.4], [86, 0.3], [88, 0.8], [108, -5.3], [127, -2.0], [131, -2.4], [149, -0.5], [154, 0.6], [175, 1.68], [203, 1.14], [219, 5.17], [235, 1.0], [249, -0.37], [268, -0.13], [297, 0.03], [316, 1.27], [326, 1.2], [360, 0.39], [360, 0.41], [403, -0.56], [421, 0.27], [492, 1.93], [511, 1.37], [534, 0.92], [622, 0.84], [773, 0.94], [854, -0.23]]}, {"at": "R", "percent_of_zone": 1.9, "modes_as_cm-1_and_gruneisen_parameter": [[40, 1.2], [43, -1.6], [47, 3.3], [55, 3.0], [71, -0.2], [76, -0.1], [131, 1.7], [150, -1.0], [153, 1.1], [162, -0.6], [185, -0.64], [191, -0.49], [227, 0.93], [232, 4.48], [240, 0.06], [247, 0.41], [292, 0.5], [296, 1.2], [309, 0.35], [348, 0.09], [363, -0.03], [368, -0.37], [378, -0.1], [383, 0.91], [487, 1.76], [516, 1.6], [563, 0.78], [640, 0.79], [765, 1.06], [846, -0.13]]}, {"at": "q = (1/3, 1/6, 1/2)", "percent_of_zone": 7.4, "modes_as_cm-1_and_gruneisen_parameter": [[37, 0.4], [45, -0.8], [49, 1.8], [53, 2.5], [75, 0.5], [79, 0.1], [113, -2.8], [141, 1.2], [159, 0.5], [163, -0.7], [178, -0.71], [198, 1.08], [213, 0.99], [227, 3.34], [240, 0.48], [262, 0.43], [281, 0.07], [305, 0.54], [313, 0.49], [343, 0.59], [348, 0.05], [373, 0.35], [395, 0.53], [396, -0.26], [490, 1.74], [507, 1.5], [559, 0.83], [635, 0.86], [765, 1.04], [846, -0.14]]}, {"at": "q = (1/2, 1/3, 1/2)", "percent_of_zone": 3.7, "modes_as_cm-1_and_gruneisen_parameter": [[38, -0.4], [52, 1.7], [53, -1.9], [56, 2.6], [69, -0.4], [72, -0.1], [92, -3.7], [96, -3.6], [162, 2.3], [172, 0.43], [178, 0.55], [212, 4.08], [235, -0.08], [245, -0.15], [256, 0.64], [257, 0.67], [291, 0.07], [302, 0.26], [315, -0.04], [341, -0.01], [381, -0.05], [382, -0.03], [401, 0.57], [403, 0.72], [487, 1.57], [495, 1.52], [558, 0.98], [644, 0.84], [756, 1.13], [837, -0.08]]}]}, "measured": ["Measured on PbZr0.5Ti0.5O3 (alloy): bulk modulus 76 GPa (ceramic, sample possibly porous)."], "structure": {"cell": {"a": 5.646, "c": 4.324}, "sites": [["Pb", "2c", 0.5, 0, 0], ["Zr", "1a", 0, 0, 0.4384], ["Ti", "1b", 0.5, 0.5, 0.4486], ["O", "1a", 0, 0, 0.8948], ["O", "1b", 0.5, 0.5, 0.8516], ["O", "4d", 0.2584, 0.2584, 0.3537]], "relaxed_in": "r²SCAN", "starting_structure": "a calculated one from the Materials Project"}, "ground_state": {"method": "r²SCAN", "program": "dft", "energy_above_hull_meV_per_atom": 21, "magnetic_order": "none"}, "notes_on_the_results": {"notes": ["As a check, a set that samples the zone more coarsely (6 special wavevectors, in supercells of up to 40 atoms) gives a mean coefficient of 3.2 × 10⁻⁶/K and a mean Grüneisen parameter of 0.37, both at 300 K. Along an axis the two sets' coefficients differ by up to 0.2 × 10⁻⁶/K. Both sets were chosen by the learned potentials PET-OMAD and PET-MAD, which give 2.8 and 3.1 × 10⁻⁶/K for the mean coefficient at 300 K, on structures that the potentials relaxed and DFT didn't.", "By 1000 K its length along an axis has changed by over 1.7%, beyond which this first-order theory isn't trusted. At face value, and if the crystal stays solid, its mean coefficients in 10⁻⁶/K are 4.1 at 1000 K, 4.1 at 1300 K and an average of 3.9 from 300 to 1000 K, none of which is counted as a result.", "In the coarser set of wavevectors, the Grüneisen parameters of the groups of modes differ by up to 0.01, and their mean frequencies by up to 1%.", "Modes with a negative Grüneisen parameter, which stiffen as the crystal swells, take 1.6 × 10⁻⁶/K from the mean coefficient, which is 33% of what the rest adds. In the coarser set that share is 34%. They lie at 141 cm⁻¹ on average, with 65% of their kinetic energy on O.", "In DFT the crystal has no imaginary mode at the wavevectors that were calculated for these numbers, near the volume that zero-point motion gives it. It is stable throughout the zone in the learned potentials PET-OMAD, PET-MAD and PET-OMat, on structures that the potentials relaxed and DFT didn't.", "A separate calculation of its harmonic spectrum, by frozen waves, found no imaginary mode at its own wavevectors."]}, "run_times": {"this_property": ["The learned potential PET-OMAD, relaxation, and quasi-harmonic phonons in supercells (10-atom unit cell): 98 s on 4 vCPUs (AMD EPYC).", "The learned potential PET-MAD, relaxation, and quasi-harmonic phonons in supercells (10-atom unit cell): 2.8 min on 4 vCPUs (AMD EPYC).", "The learned potential PET-OMat, relaxation, and quasi-harmonic phonons in supercells (10-atom unit cell): 95 s on 4 vCPUs (AMD EPYC).", "r²SCAN single point, 22 runs (10 atoms, 160 k-points): 12 to 13 s each on 4 vCPUs (Intel Xeon), summing to 4.6 min.", "r²SCAN single point, 1180 runs: from 6 s (20 atoms, 60 k-points) to 2.5 min (60 atoms, 3×3×3 k-mesh) on 16 vCPUs, summing to 14 h.", "Together these used 229 vCPU-hours."]}}